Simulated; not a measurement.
{"material": "amorphous Hf₀.₈Si₀.₂O₂ on Si", "family": "amorphous insulators on silicon, germanium and other cubic channels", "design": {"channel": "Si", "host": "Hf", "guest": "Si", "share": 0.2, "nitrogen": 0}, "what": "one periodic stack of amorphous Hf₀.₈Si₀.₂O₂ and Si(001), with two interfaces", "formula": "Hf32O96Si96", "method": "A stack is periodic, with two abrupt interfaces on Si(001), and has no native oxide, interlayer, hydrogen or fixed charge. The insulator has just enough extra anions to take the electrons of the faces' cut bonds. The insulator was melted and quenched between the faces by the learned potential PET-MAD, with every mass set to 25 u, under restraints that keep the channel whole, its back bonds free of anions, the anions apart and the film unpolarised. Then r²SCAN relaxed it for up to about eight steps at one k-point, with the channel's inner planes held, and lined up the two sides by the potentials at their atoms. The insulator's edges are medians over 6 cells of the glass alone, which PET-MAD quenched and r²SCAN relaxed. They are from PBE0 with 1/ε∞ of exact exchange, in one snapshot of PET-MAD's zero-point and 300 K vibrations. The channel's edges are HSE06's at r²SCAN's lattice, with the valence edge raised as spin–orbit coupling raises r²SCAN's. The code is our DFT code, but for the channel's lattice and spin–orbit shift and the glass's ε∞, which are VASP's.", "check_against_measurements": {"summary": "This method failed its check, against internal photoemission from one group on 12 channels and photoemission from seven groups on silicon. Between channels, a change in the insulator's conduction edge over the channel's valence edge was 0.68 eV off (root mean square), where 0.5 was allowed and predicting no change gives 0.70. A change of insulator was 0.69 eV off for electrons, against 0.64, and 0.87 for holes, against 0.92. Without silica, both were about twice as far off as predicting no change. Against internal photoemission, the conduction edges of insulators other than silica lay 0.5 eV too low on silicon, on average, and 0.5 eV too high on germanium. Barriers for holes were 0.7 eV too high on average, and Al₂O₃'s and HfO₂'s on silicon 0.9 to 2.3 eV too high. Nine of the alloy channels weren't compared, SiGe among them. The channel's gap, which the barrier for electrons subtracts, is unchecked, as are the density, the permittivity and the bonds.", "properties": {}}, "caveats": ["The potential feels no long-range field, and it sets where the ions near the interface end up, and so the interface's dipole. Melting eight pairs again in r²SCAN moved their mean barriers by up to 0.7 eV, and the standard errors leave that out.", "A stack has a gap if r²SCAN gives it over 0.3 eV at its one k-point. The others are averaged in, and the mean is unsound if they are the majority.", "By our own rule, a cell is partly crystallised if its cations' strongest Bragg peak is over half a perfect crystal's. Glassy ones have 0.15 to 0.4 of it, and some lie between.", "The hybrid's gaps of these glasses can miss those of real films by about 2 eV either way. Silica's is 9.9 eV against a measured 8.9 (Afanas'ev and Stesmans, 2000)."], "against_photoemission": "This very pair wasn't compared. In the check's Hf₀.₇Si₀.₃O₂ on Si, the insulator's conduction edge over the channel's valence edge is 0.37 eV below the median of 2 series of measurements (whose values span 0.5 eV), and the barrier for holes is 1.20 eV above the median of 2 series of measurements (whose values span 0.6 eV). In the check's Hf₀.₉Si₀.₁O₂ on Si, the insulator's conduction edge over the channel's valence edge is 0.25 eV below one group's measured value, and the barrier for holes is 0.63 eV above one group's measured value. This design may miss by another amount.", "this_stack": {"electron_barrier_ev": 2.081, "hole_barrier_ev": 3.401, "r2scan_gap_at_one_k_point_ev": 0.626}, "mean_of_all_stacks": {"electron_barrier_ev": 1.78, "hole_barrier_ev": 3.702, "percent_with_a_gap": 90.0}, "partly_crystallised": false, "strongest_bragg_peak_of_the_cations": 0.23, "mean_atom_of_the_channel_faces": {"bonds_to_insulator_anions": 1.938, "bonds_to_insulator_cations": 0.0, "bonds_along_the_face": 0.0, "share_with_under_four_bonds": 0.062}, "largest_force_left_ev_angstrom": 0.295, "quench_ps": 13.8, "structure_from_learned_potential": {"lattice_angstrom": [[10.88, 0.0, 0.0], [0.0, 10.88, 0.0], [0.0, 0.0, 31.181]], "sites_fractional": [["Si", 0.0349, 0.0102, 0.4364], ["Si", 0.2369, 0.2266, 0.4371], ["Si", 0.0153, 0.5274, 0.4353], ["Si", 0.231, 0.7217, 0.432], ["Si", 0.51, 0.0282, 0.4398], ["Si", 0.7241, 0.2153, 0.4228], ["Si", 0.5347, 0.512, 0.4454], ["Si", 0.7261, 0.7375, 0.4371], ["Si", 0.1259, 0.376, 0.3961], ["Si", 0.376, 0.1269, 0.3915], ["Si", 0.1311, 0.8705, 0.3899], ["Si", 0.3808, 0.6085, 0.3964], ["Si", 0.6263, 0.3807, 0.3932], ["Si", 0.885, 0.1117, 0.3929], ["Si", 0.6135, 0.8773, 0.3958], ["Si", 0.8736, 0.6344, 0.393], ["Si", 0.001, 0.2519, 0.3505], ["Si", 0.2537, 0.0003, 0.348], ["Si", 0.9985, 0.7523, 0.348], ["Si", 0.2512, 0.4948, 0.3503], ["Si", 0.5003, 0.2527, 0.349], ["Si", 0.7454, 0.9946, 0.3503], ["Si", 0.4956, 0.7468, 0.3511], ["Si", 0.754, 0.5034, 0.3494], ["Si", 0.125, 0.125, 0.3053], ["Si", 0.375, 0.375, 0.3053], ["Si", 0.125, 0.625, 0.3053], ["Si", 0.375, 0.875, 0.3053], ["Si", 0.625, 0.125, 0.3053], ["Si", 0.875, 0.375, 0.3053], ["Si", 0.625, 0.625, 0.3053], ["Si", 0.875, 0.875, 0.3053], ["Si", 0.0, 0.0, 0.2617], ["Si", 0.25, 0.25, 0.2617], ["Si", 0.0, 0.5, 0.2617], ["Si", 0.25, 0.75, 0.2617], ["Si", 0.5, 0.0, 0.2617], ["Si", 0.75, 0.25, 0.2617], ["Si", 0.5, 0.5, 0.2617], ["Si", 0.75, 0.75, 0.2617], ["Si", 0.125, 0.375, 0.2181], ["Si", 0.375, 0.125, 0.2181], ["Si", 0.125, 0.875, 0.2181], ["Si", 0.375, 0.625, 0.2181], ["Si", 0.625, 0.375, 0.2181], ["Si", 0.875, 0.125, 0.2181], ["Si", 0.625, 0.875, 0.2181], ["Si", 0.875, 0.625, 0.2181], ["Si", 0.0, 0.25, 0.1745], ["Si", 0.25, 0.0, 0.1745], ["Si", 0.0, 0.75, 0.1745], ["Si", 0.25, 0.5, 0.1745], ["Si", 0.5, 0.25, 0.1745], ["Si", 0.75, 0.0, 0.1745], ["Si", 0.5, 0.75, 0.1745], ["Si", 0.75, 0.5, 0.1745], ["Si", 0.125, 0.125, 0.1308], ["Si", 0.375, 0.375, 0.1308], ["Si", 0.125, 0.625, 0.1308], ["Si", 0.375, 0.875, 0.1308], ["Si", 0.625, 0.125, 0.1308], ["Si", 0.875, 0.375, 0.1308], ["Si", 0.625, 0.625, 0.1308], ["Si", 0.875, 0.875, 0.1308], ["Si", 0.9975, 0.0, 0.0865], ["Si", 0.2489, 0.2528, 0.0862], ["Si", 0.0024, 0.4937, 0.0854], ["Si", 0.2533, 0.7515, 0.085], ["Si", 0.5022, 0.9924, 0.0867], ["Si", 0.7547, 0.2497, 0.087], ["Si", 0.4937, 0.5046, 0.0865], ["Si", 0.7528, 0.7489, 0.0863], ["Si", 0.127, 0.3722, 0.0376], ["Si", 0.3729, 0.1193, 0.0461], ["Si", 0.1194, 0.8731, 0.0427], ["Si", 0.381, 0.6329, 0.0375], ["Si", 0.6216, 0.3748, 0.0475], ["Si", 0.8797, 0.1273, 0.0408], ["Si", 0.6304, 0.8715, 0.0405], ["Si", 0.8736, 0.6174, 0.0431], ["Si", 0.0203, 0.2253, 0.9916], ["Si", 0.2277, 0.0195, 0.0019], ["Si", 0.0156, 0.7232, 0.9997], ["Si", 0.2322, 0.5262, 0.9963], ["Si", 0.5236, 0.2224, 0.0069], ["Si", 0.7336, 0.021, 0.9988], ["Si", 0.5391, 0.7295, 0.9906], ["Si", 0.7276, 0.5067, 0.0015], ["O", 0.7322, 0.0489, 0.5354], ["O", 0.0388, 0.0587, 0.5803], ["O", 0.3584, 0.3847, 0.7959], ["O", 0.5143, 0.7903, 0.9429], ["O", 0.845, 0.2145, 0.6172], ["O", 0.2519, 0.0124, 0.5326], ["Hf", 0.5904, 0.2926, 0.6913], ["O", 0.6019, 0.7843, 0.7307], ["O", 0.0313, 0.9642, 0.8948], ["O", 0.1923, 0.6634, 0.7971], ["O", 0.8944, 0.3627, 0.7702], ["Si", 0.3021, 0.491, 0.8983], ["O", 0.6244, 0.1295, 0.4466], ["O", 0.2724, 0.8045, 0.6794], ["O", 0.8495, 0.5169, 0.5828], ["O", 0.0108, 0.1037, 0.6664], ["O", 0.5605, 0.4257, 0.737], ["O", 0.1137, 0.1371, 0.8459], ["O", 0.766, 0.8012, 0.4816], ["Hf", 0.6908, 0.1571, 0.583], ["O", 0.4289, 0.2637, 0.659], ["Hf", 0.0379, 0.2142, 0.6083], ["O", 0.6345, 0.6144, 0.9824], ["O", 0.7737, 0.4993, 0.8884], ["O", 0.306, 0.2519, 0.4821], ["O", 0.8414, 0.6624, 0.6611], ["O", 0.6736, 0.2332, 0.8954], ["O", 0.4609, 0.9782, 0.707], ["O", 0.9349, 0.555, 0.8162], ["O", 0.4968, 0.7638, 0.8552], ["Hf", 0.9804, 0.0177, 0.8283], ["O", 0.5719, 0.9762, 0.8864], ["Hf", 0.6128, 0.6046, 0.7554], ["O", 0.3127, 0.1836, 0.8904], ["Si", 0.1038, 0.4852, 0.6701], ["Hf", 0.2014, 0.0366, 0.9054], ["O", 0.5125, 0.2062, 0.7472], ["Hf", 0.5216, 0.7195, 0.5939], ["O", 0.968, 0.6787, 0.7371], ["O", 0.3499, 0.8799, 0.7819], ["Hf", 0.3479, 0.1677, 0.5375], ["Hf", 0.0603, 0.9281, 0.5419], ["O", 0.9324, 0.334, 0.8543], ["O", 0.1311, 0.5378, 0.5496], ["Hf", 0.545, 0.3456, 0.7957], ["O", 0.5854, 0.538, 0.5732], ["Hf", 0.7703, 0.6326, 0.8492], ["O", 0.775, 0.9857, 0.6167], ["Hf", 0.1546, 0.948, 0.6725], ["O", 0.2295, 0.2319, 0.5802], ["Si", 0.5674, 0.8282, 0.8955], ["O", 0.7858, 0.9701, 0.9537], ["Hf", 0.3599, 0.8603, 0.5237], ["O", 0.9659, 0.4722, 0.6897], ["O", 0.626, 0.1235, 0.9889], ["O", 0.4494, 0.0056, 0.4863], ["Hf", 0.6635, 0.0942, 0.8494], ["O", 0.2879, 0.4869, 0.95], ["O", 0.9655, 0.2616, 0.9454], ["O", 0.5244, 0.4554, 0.4936], ["O", 0.9089, 0.8346, 0.5628], ["O", 0.2823, 0.9657, 0.9576], ["O", 0.2899, 0.0992, 0.7881], ["Hf", 0.4656, 0.0428, 0.7662], ["O", 0.4239, 0.3496, 0.5606], ["Hf", 0.8288, 0.3394, 0.9097], ["O", 0.1847, 0.8047, 0.5566], ["Si", 0.8219, 0.2351, 0.768], ["Hf", 0.4531, 0.0536, 0.6429], ["O", 0.9145, 0.8837, 0.785], ["O", 0.9543, 0.771, 0.9558], ["O", 0.2918, 0.6273, 0.879], ["Hf", 0.3194, 0.7698, 0.8411], ["O", 0.1288, 0.1208, 0.9785], ["O", 0.2736, 0.0547, 0.643], ["Hf", 0.7487, 0.877, 0.7562], ["O", 0.6348, 0.9936, 0.7899], ["O", 0.7655, 0.2135, 0.7192], ["O", 0.0006, 0.9514, 0.4818], ["O", 0.822, 0.0101, 0.8611], ["Hf", 0.4475, 0.777, 0.6917], ["O", 0.4911, 0.1091, 0.5803], ["Hf", 0.3223, 0.3551, 0.6179], ["O", 0.7084, 0.2414, 0.8025], ["Si", 0.5506, 0.4162, 0.5442], ["O", 0.3748, 0.6954, 0.5578], ["O", 0.8131, 0.9217, 0.6967], ["O", 0.1484, 0.9724, 0.7355], ["O", 0.6304, 0.1369, 0.653], ["O", 0.3341, 0.5319, 0.6182], ["O", 0.9221, 0.7515, 0.8573], ["Hf", 0.7334, 0.87, 0.5389], ["O", 0.102, 0.6034, 0.6397], ["Hf", 0.2097, 0.6444, 0.5901], ["O", 0.9925, 0.2991, 0.5542], ["O", 0.6676, 0.3983, 0.6489], ["Hf", 0.9702, 0.4653, 0.5402], ["O", 0.2925, 0.9149, 0.8743], ["O", 0.437, 0.4258, 0.8863], ["O", 0.547, 0.8436, 0.5429], ["Hf", 0.4787, 0.2595, 0.9026], ["O", 0.9426, 0.4772, 0.4769], ["O", 0.4988, 0.1952, 0.836], ["Si", 0.8887, 0.5919, 0.7057], ["O", 0.1286, 0.1243, 0.4447], ["O", 0.6307, 0.6256, 0.4487], ["O", 0.7094, 0.7725, 0.8916], ["Hf", 0.2727, 0.5255, 0.7643], ["Hf", 0.8283, 0.0954, 0.6694], ["O", 0.0354, 0.8535, 0.639], ["O", 0.203, 0.4014, 0.8761], ["O", 0.4168, 0.6293, 0.744], ["Hf", 0.2325, 0.2717, 0.8335], ["Hf", 0.01, 0.7253, 0.7978], ["O", 0.6559, 0.3118, 0.5492], ["O", 0.1381, 0.3608, 0.6419], ["O", 0.1297, 0.8938, 0.8129], ["O", 0.2031, 0.4893, 0.7089], ["O", 0.1232, 0.6257, 0.986], ["Si", 0.9731, 0.4088, 0.812], ["O", 0.7828, 0.4155, 0.9663], ["O", 0.7372, 0.717, 0.7906], ["O", 0.4751, 0.8704, 0.631], ["O", 0.549, 0.6533, 0.655], ["O", 0.7119, 0.742, 0.5934], ["Hf", 0.7208, 0.5517, 0.6236], ["Hf", 0.8776, 0.8687, 0.9108], ["O", 0.4621, 0.2774, 0.9639], ["O", 0.7579, 0.5503, 0.7235], ["O", 0.9071, 0.122, 0.7819], ["O", 0.122, 0.6287, 0.4487], ["Si", 0.2232, 0.9642, 0.779], ["Hf", 0.8622, 0.8289, 0.6295], ["O", 0.6235, 0.5126, 0.8127], ["O", 0.1181, 0.3907, 0.7973], ["O", 0.3013, 0.7889, 0.471]]}, "structure_after_r2scan": {"lattice_angstrom": [[10.88, 0.0, 0.0], [0.0, 10.88, 0.0], [0.0, 0.0, 31.181]], "sites_fractional": [["Si", 0.0326, 0.012, 0.4394], ["Si", 0.2353, 0.2263, 0.4369], ["Si", 0.023, 0.524, 0.4347], ["Si", 0.235, 0.7195, 0.4337], ["Si", 0.5134, 0.0306, 0.4384], ["Si", 0.7243, 0.2146, 0.4212], ["Si", 0.5354, 0.5144, 0.4431], ["Si", 0.7282, 0.7371, 0.438], ["Si", 0.1289, 0.3751, 0.3949], ["Si", 0.375, 0.1271, 0.3918], ["Si", 0.1314, 0.8712, 0.3934], ["Si", 0.3822, 0.6106, 0.3958], ["Si", 0.6277, 0.3816, 0.3922], ["Si", 0.8879, 0.1119, 0.3934], ["Si", 0.6171, 0.8768, 0.3962], ["Si", 0.8763, 0.6331, 0.3948], ["Si", 0.0019, 0.2517, 0.35], ["Si", 0.2518, 0.9988, 0.3488], ["Si", 0.0002, 0.7533, 0.3493], ["Si", 0.253, 0.4963, 0.3496], ["Si", 0.4997, 0.252, 0.3487], ["Si", 0.7461, 0.9957, 0.3502], ["Si", 0.4976, 0.748, 0.3508], ["Si", 0.7561, 0.5052, 0.3493], ["Si", 0.125, 0.125, 0.3053], ["Si", 0.375, 0.375, 0.3053], ["Si", 0.125, 0.625, 0.3053], ["Si", 0.375, 0.875, 0.3053], ["Si", 0.625, 0.125, 0.3053], ["Si", 0.875, 0.375, 0.3053], ["Si", 0.625, 0.625, 0.3053], ["Si", 0.875, 0.875, 0.3053], ["Si", 0.0, 0.0, 0.2617], ["Si", 0.25, 0.25, 0.2617], ["Si", 0.0, 0.5, 0.2617], ["Si", 0.25, 0.75, 0.2617], ["Si", 0.5, 0.0, 0.2617], ["Si", 0.75, 0.25, 0.2617], ["Si", 0.5, 0.5, 0.2617], ["Si", 0.75, 0.75, 0.2617], ["Si", 0.125, 0.375, 0.2181], ["Si", 0.375, 0.125, 0.2181], ["Si", 0.125, 0.875, 0.2181], ["Si", 0.375, 0.625, 0.2181], ["Si", 0.625, 0.375, 0.2181], ["Si", 0.875, 0.125, 0.2181], ["Si", 0.625, 0.875, 0.2181], ["Si", 0.875, 0.625, 0.2181], ["Si", 0.0, 0.25, 0.1745], ["Si", 0.25, 0.0, 0.1745], ["Si", 0.0, 0.75, 0.1745], ["Si", 0.25, 0.5, 0.1745], ["Si", 0.5, 0.25, 0.1745], ["Si", 0.75, 0.0, 0.1745], ["Si", 0.5, 0.75, 0.1745], ["Si", 0.75, 0.5, 0.1745], ["Si", 0.125, 0.125, 0.1308], ["Si", 0.375, 0.375, 0.1308], ["Si", 0.125, 0.625, 0.1308], ["Si", 0.375, 0.875, 0.1308], ["Si", 0.625, 0.125, 0.1308], ["Si", 0.875, 0.375, 0.1308], ["Si", 0.625, 0.625, 0.1308], ["Si", 0.875, 0.875, 0.1308], ["Si", 0.9967, 0.0012, 0.0866], ["Si", 0.2487, 0.2524, 0.0856], ["Si", 0.0025, 0.4952, 0.0854], ["Si", 0.2512, 0.7532, 0.0852], ["Si", 0.5007, 0.9935, 0.0866], ["Si", 0.7504, 0.2522, 0.0876], ["Si", 0.4915, 0.5064, 0.087], ["Si", 0.7523, 0.7491, 0.0862], ["Si", 0.1289, 0.3767, 0.0372], ["Si", 0.3692, 0.1156, 0.0448], ["Si", 0.1174, 0.8734, 0.0422], ["Si", 0.3798, 0.6368, 0.038], ["Si", 0.615, 0.375, 0.0476], ["Si", 0.8768, 0.132, 0.0425], ["Si", 0.6308, 0.8747, 0.0408], ["Si", 0.8716, 0.6167, 0.0428], ["Si", 0.0147, 0.2324, 0.9945], ["Si", 0.2194, 0.0206, 0.9999], ["Si", 0.0148, 0.7223, 0.0001], ["Si", 0.2357, 0.5311, 0.9956], ["Si", 0.5191, 0.221, 0.0068], ["Si", 0.7351, 0.0248, 0.9999], ["Si", 0.5358, 0.7356, 0.9921], ["Si", 0.7193, 0.5096, 0.0028], ["O", 0.7132, 0.0461, 0.5347], ["O", 0.0665, 0.0371, 0.595], ["O", 0.3434, 0.3717, 0.7993], ["O", 0.5083, 0.7984, 0.9442], ["O", 0.8406, 0.2152, 0.6153], ["O", 0.2492, 0.0045, 0.5359], ["Hf", 0.5736, 0.3254, 0.6882], ["O", 0.5757, 0.7924, 0.7353], ["O", 0.0304, 0.9534, 0.891], ["O", 0.1671, 0.6642, 0.7989], ["O", 0.8943, 0.3647, 0.7709], ["Si", 0.3093, 0.4806, 0.8976], ["O", 0.6258, 0.133, 0.4469], ["O", 0.2551, 0.8211, 0.6709], ["O", 0.8746, 0.519, 0.5751], ["O", 0.9918, 0.1152, 0.6695], ["O", 0.5326, 0.4441, 0.7382], ["O", 0.1008, 0.1345, 0.8457], ["O", 0.7658, 0.7998, 0.4834], ["Hf", 0.6815, 0.1599, 0.5815], ["O", 0.4172, 0.3051, 0.6535], ["Hf", 0.0376, 0.2086, 0.6109], ["O", 0.6294, 0.6196, 0.9834], ["O", 0.7759, 0.5069, 0.8905], ["O", 0.3002, 0.253, 0.483], ["O", 0.8274, 0.6543, 0.6599], ["O", 0.6679, 0.233, 0.8934], ["O", 0.4554, 0.0109, 0.7073], ["O", 0.9174, 0.5581, 0.8175], ["O", 0.5098, 0.7606, 0.8554], ["Hf", 0.969, 0.0174, 0.8259], ["O", 0.5653, 0.9835, 0.8861], ["Hf", 0.5948, 0.6152, 0.7585], ["O", 0.3112, 0.1634, 0.8865], ["Si", 0.0934, 0.4777, 0.6758], ["Hf", 0.2054, 0.0088, 0.8959], ["O", 0.5061, 0.2237, 0.7448], ["Hf", 0.493, 0.7107, 0.6022], ["O", 0.9495, 0.677, 0.7363], ["O", 0.3417, 0.884, 0.7717], ["Hf", 0.3371, 0.1697, 0.5386], ["Hf", 0.0458, 0.9237, 0.5463], ["O", 0.922, 0.3346, 0.8558], ["O", 0.1619, 0.5016, 0.5651], ["Hf", 0.532, 0.3533, 0.796], ["O", 0.577, 0.5453, 0.5707], ["Hf", 0.7528, 0.6371, 0.851], ["O", 0.7477, 0.9983, 0.6191], ["Hf", 0.1337, 0.964, 0.6658], ["O", 0.2214, 0.2389, 0.5797], ["Si", 0.5652, 0.8348, 0.8969], ["O", 0.7901, 0.976, 0.9548], ["Hf", 0.3706, 0.8704, 0.5217], ["O", 0.9512, 0.4677, 0.6913], ["O", 0.626, 0.126, 0.9891], ["O", 0.4539, 0.0075, 0.4856], ["Hf", 0.6647, 0.0962, 0.8468], ["O", 0.3003, 0.5027, 0.949], ["O", 0.9557, 0.27, 0.9487], ["O", 0.519, 0.457, 0.4914], ["O", 0.8835, 0.8573, 0.5688], ["O", 0.2654, 0.9678, 0.9537], ["O", 0.2763, 0.1005, 0.7881], ["Hf", 0.4559, 0.068, 0.7691], ["O", 0.4152, 0.3575, 0.5579], ["Hf", 0.8198, 0.3421, 0.9116], ["O", 0.111, 0.7621, 0.5521], ["Si", 0.8104, 0.2446, 0.7674], ["Hf", 0.4443, 0.0746, 0.6429], ["O", 0.8965, 0.8875, 0.7834], ["O", 0.9523, 0.7705, 0.9563], ["O", 0.309, 0.6035, 0.8688], ["Hf", 0.3408, 0.7433, 0.8295], ["O", 0.1195, 0.1259, 0.9842], ["O", 0.2672, 0.0772, 0.645], ["Hf", 0.7304, 0.8808, 0.7561], ["O", 0.6258, 0.0019, 0.7891], ["O", 0.7534, 0.2319, 0.7186], ["O", 0.9951, 0.962, 0.4863], ["O", 0.8167, 0.0104, 0.8623], ["Hf", 0.4253, 0.822, 0.6931], ["O", 0.4842, 0.1175, 0.5787], ["Hf", 0.3046, 0.3854, 0.6108], ["O", 0.6984, 0.2548, 0.8022], ["Si", 0.5433, 0.4216, 0.5418], ["O", 0.3358, 0.769, 0.5754], ["O", 0.7893, 0.9322, 0.6965], ["O", 0.1454, 0.9858, 0.7285], ["O", 0.6171, 0.1679, 0.6519], ["O", 0.3518, 0.5631, 0.612], ["O", 0.908, 0.7559, 0.8563], ["Hf", 0.7183, 0.8677, 0.5394], ["O", 0.1052, 0.6, 0.6478], ["Hf", 0.1927, 0.6595, 0.5968], ["O", 0.9922, 0.2802, 0.554], ["O", 0.6703, 0.4272, 0.6492], ["Hf", 0.0032, 0.4481, 0.5396], ["O", 0.2927, 0.8868, 0.8642], ["O", 0.4381, 0.4036, 0.8857], ["O", 0.5395, 0.8194, 0.5429], ["Hf", 0.476, 0.2369, 0.9026], ["O", 0.9664, 0.4646, 0.4781], ["O", 0.4928, 0.1838, 0.8307], ["Si", 0.8695, 0.5872, 0.7059], ["O", 0.1265, 0.1263, 0.4473], ["O", 0.632, 0.6262, 0.4503], ["O", 0.7066, 0.779, 0.8961], ["Hf", 0.2466, 0.5146, 0.7732], ["Hf", 0.8082, 0.1113, 0.6698], ["O", 0.0062, 0.8465, 0.6449], ["O", 0.2016, 0.3883, 0.8827], ["O", 0.3983, 0.6302, 0.7744], ["Hf", 0.2225, 0.2652, 0.8373], ["Hf", 0.9907, 0.7277, 0.7968], ["O", 0.6507, 0.3214, 0.5502], ["O", 0.1295, 0.3597, 0.6447], ["O", 0.1142, 0.9036, 0.8054], ["O", 0.1906, 0.4814, 0.7154], ["O", 0.1232, 0.6265, 0.9852], ["Si", 0.9598, 0.4143, 0.8146], ["O", 0.7618, 0.4147, 0.9665], ["O", 0.726, 0.723, 0.7914], ["O", 0.4786, 0.8944, 0.6346], ["O", 0.5018, 0.6772, 0.6646], ["O", 0.6937, 0.7385, 0.5988], ["Hf", 0.737, 0.5527, 0.6114], ["Hf", 0.8757, 0.8693, 0.9116], ["O", 0.4541, 0.2676, 0.9627], ["O", 0.741, 0.5527, 0.7271], ["O", 0.8861, 0.1251, 0.7821], ["O", 0.1275, 0.6248, 0.4503], ["Si", 0.2137, 0.9669, 0.773], ["Hf", 0.8325, 0.8377, 0.6354], ["O", 0.6172, 0.5159, 0.8145], ["O", 0.1084, 0.4005, 0.8037], ["O", 0.3049, 0.7746, 0.4754]]}, "definitions": "The barrier for holes is the channel's valence edge less the insulator's, and that for electrons is the insulator's conduction edge less the channel's. By our own rule, the glass's valence edge passes over one filled level for every 20 anions, which in oxides usually puts it 0.2 to 0.7 eV under the highest, and with nitrogen can put it further. Its conduction edge passes over up to as many empty levels that are spread over fewer than ten atoms.", "run_times": ["r²SCAN and HSE06 on the channel's crystal in our DFT code (8 atoms): 26 s on 16 vCPUs (Intel Xeon).", "melt, quench and vibrations of the glass with PET-MAD, 6 runs (105 atoms): 2,193 to 2,435 s each on 4 vCPUs (AMD EPYC).", "r²SCAN relaxation of the glass in our DFT code, 6 runs (105 atoms): 224 to 977 s each on 16 vCPUs (AMD EPYC, Intel Xeon).", "levels of the glass in our DFT code, once with HSE06 and twice with dielectric-dependent PBE0, 6 runs (105 atoms): 405 to 776 s each on 16 vCPUs (AMD EPYC, Intel Xeon).", "melt and quench of the insulator on the channel with PET-MAD, 10 runs (224 atoms): 800 to 1,470 s each on 16 vCPUs (AMD EPYC, Intel Xeon).", "r²SCAN relaxation of the stack in our DFT code, 10 runs (224 atoms): 174 to 347 s each on 16 vCPUs (AMD EPYC, Intel Xeon)."]}